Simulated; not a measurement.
{"formula": "Ti3Ru4Si", "space_group": "R-3m", "property": "Mössbauer parameters", "of": {"nucleus": "99Ru"}, "method": {"name": "r²SCAN", "program": "dft", "known_error": "In our tests its isomer shifts missed 11 measured ones by 0.06 mm/s on average, of a range of 1.9."}, "notes": ["The parameters are for atoms at rest. Velocities are for the γ ray of 89.4 keV. The coupling is eQVzz, for the excited level's tabulated quadrupole moment Q of +231 mb (Stone, IAEA, INDC(NDS)-0833, 2021). A site's number counts its element's sites in the structure's order.", "The isomer shift is against Ru metal, from the density at the nucleus by a straight line that is fitted to the measured shifts of 11 sites. Four of those are complex ions, which we calculated in salts of our own choice. We haven't compared this nucleus's calculated couplings with measured ones."], "caution": "The crystal's structure or ground state is in some doubt; see the notes after the results.", "values": {"sites": {"Ru1": {"isomer_shift_mm_per_s": -0.26, "quadrupole_coupling_mm_per_s": 0.05, "Vzz_1e21_V_per_m2": 0.6, "asymmetry": 0, "Vzz_axis": "along c (towards a neighbouring Ti)"}, "Ru2": {"isomer_shift_mm_per_s": -0.07, "quadrupole_coupling_mm_per_s": -0.08, "Vzz_1e21_V_per_m2": -0.99, "asymmetry": 0, "Vzz_axis": "along c (along its bonds to Si and Ti)"}}, "mean_isomer_shift_mm_per_s": -0.16}, "structure": {"cell": {"a": 4.272, "c": 21.048}, "sites": [["Ti", "3a", 0, 0, 0], ["Ti", "6c", 0, 0, 0.2471], ["Ru", "6c", 0, 0, 0.1252], ["Ru", "6c", 0, 0, 0.3757], ["Si", "3b", 0, 0, 0.5]], "relaxed_in": "r²SCAN", "starting_structure": "a calculated one from the Alexandria database"}, "ground_state": {"method": "r²SCAN", "program": "dft", "energy_above_hull_meV_per_atom": 13, "magnetic_order": "none"}, "notes_on_the_results": {"notes": ["By Löwdin's projections, Ru1's d orbitals hold 7.48 electrons, and dxy + dx²−y² − (dxz + dyz)/2 − dz² is 0.00, with z along the axis of Vzz; Ru2's d orbitals hold 7.42 electrons, and dxy + dx²−y² − (dxz + dyz)/2 − dz² is 0.00, with z along the axis of Vzz. These counts move charge from anions to cations, so they compare only between sites with like neighbours, and to about 0.03 electron. A positive imbalance makes Vzz more positive, but uneven p orbitals, which aren't counted, often outweigh it.", "The remaining notes are on the crystal's structure and ground state.", "The ground state's bands, in r²SCAN, touch or overlap only slightly, and that functional can close a real gap."]}, "run_times": {"this_property": ["r²SCAN single point with electric field gradients (8 atoms, 4,000 k-points): 18 s on 16 vCPUs (AMD EPYC).", "r²SCAN single point with electric field gradients (8 atoms, 1,728 k-points): 26 s on 4 vCPUs (AMD EPYC).", "r²SCAN single point (8 atoms, 864 k-points): 21 s on 4 vCPUs (AMD EPYC).", "Together these used 7.9 vCPU-minutes."]}}